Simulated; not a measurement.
{"formula": "La4In3Si", "space_group": "Pmm2", "property": "relaxed structure and formation energy", "method": {"name": "r²SCAN", "program": "dft", "known_error": "On alloys and other crystals with few anions or none in our tests, it missed measured formation enthalpies by 0.05 eV per atom and volumes by 1.5% on average. Its competing phases and elements may have used any of our builds. Put on one zero, their energies agreed within 0.13 meV per atom in nine of ten, but about one magnetic run in fifty ended in another state."}, "notes": ["A learned potential took the relaxation's first steps, and DFT finished it. No distortion of lower symmetry was looked for, except any that an order of spins or orbitals brings, so the crystal may be unstable against one.", "The hull is built from a list of measured and predicted phases of these elements, in the same method. Most of those were relaxed by a learned potential and then loosely by DFT, which in a few left the potential's cell as it was.", "The states at the Fermi level are averaged over about 0.1 eV.", "A label such as La1 counts that element's sites, in the structure's order.", "The formation energy is relative to double hcp La, tetragonal In and diamond Si.", "Our list of phases has no other structure of this formula, so none was compared.", "r²SCAN can give a metal moments that are too large, or that the real one lacks, and can choose the wrong order."], "caution": "Some of these results are doubtful; see the notes after them.", "values": {"formation_energy_eV_per_atom": -0.663, "energy_above_hull_meV_per_atom": 34, "cohesive_energy_eV_per_atom": 4.11, "band_gap_eV": 0.0, "states_at_fermi_level_per_eV_per_atom": 0.51, "unenhanced_sommerfeld_coefficient_mJ_per_K2_per_mol_of_atoms": 1.19, "density_g_per_cm3": 6.13, "volume_Å3_per_atom": 31.41, "magnetic_order": "antiferromagnetic", "kind_of_order_is_decided_in_this_method": false, "net_moment_μB_per_formula_unit": 0.0, "dimensions_of_bonding": 3, "is_polar": true, "nearest_neighbours_Å": {"In–Si": 2.8, "In–In": 2.9, "La–Si": 3.27, "La–In": 3.33}, "neighbours": {"La1": "4 Si at 3.34 Å, 3 In (1 at 3.38 and 2 at 3.42 Å) and 6 La (2 at 3.89 and 4 at 4.11 Å)", "La2": "7 In (4 at 3.33, 1 at 3.47 and 2 at 3.53 Å) and 6 La (2 at 4.12 and 4 at 4.25 Å)", "La3": "5 In (4 at 3.33 and 1 at 3.47 Å), 2 Si at 3.41 Å and 6 La (2 at 3.89 and 4 at 4.25 Å)", "La4": "1 Si at 3.27 Å, 6 In (4 at 3.37 and 2 at 3.62 Å) and 6 La (4 at 4.11 and 2 at 4.12 Å)", "In1 and In3": "2 In at 2.90 Å (100° apart) and 7 La at 3.33 to 3.62 Å", "In2": "2 Si at 2.80 Å (105° apart) and 7 La (4 at 3.33, 2 at 3.42 and 1 at 3.47 Å)", "Si": "2 In at 2.80 Å (105° apart) and 7 La (1 at 3.27, 4 at 3.34 and 2 at 3.41 Å)"}, "lowest_mixture_of_other_formulas": [{"formula": "LaIn", "space_group": "I4/mmm", "share_of_atoms": 0.75, "formation_energy_eV_per_atom": -0.66, "structure_is_from": "our own calculations"}, {"formula": "LaSi", "space_group": "Cmcm", "share_of_atoms": 0.25, "formation_energy_eV_per_atom": -0.809, "structure_is_from": "the Materials Project"}], "energy_above_that_mixture_meV_per_atom": 34}, "structure": {"cell": {"a": 4.436, "b": 4.756, "c": 11.907}, "sites": [["La", "1a", 0, 0, 0], ["La", "1b", 0, 0.5, 0.4974], ["La", "1c", 0.5, 0, 0.268], ["La", "1d", 0.5, 0.5, 0.7888], ["In", "1a", 0, 0, 0.716], ["In", "1b", 0, 0.5, 0.2061], ["In", "1c", 0.5, 0, 0.559], ["Si", "1d", 0.5, 0.5, 0.063]], "relaxed_in": "r²SCAN", "before_relaxation": {"source": "a guess, made by putting other elements into a known structure and scaling its cell", "space_group": "Pmm2", "cell": {"a": 4.325, "b": 4.708, "c": 12.065}, "sites": [["La", "1a", 0, 0, 0], ["La", "1b", 0, 0.5, 0.497], ["La", "1c", 0.5, 0, 0.2798], ["La", "1d", 0.5, 0.5, 0.7898], ["In", "1a", 0, 0, 0.7101], ["In", "1b", 0, 0.5, 0.2014], ["In", "1c", 0.5, 0, 0.575], ["Si", "1d", 0.5, 0.5, 0.0726]]}}, "notes_on_the_results": {"notes": ["The magnetic order is undecided, since the lowest states are too close to rank with confidence."]}, "run_times": {"relaxation_and_ground_state": ["The learned potential PET-MAD, first guess at the structure, which DFT may not use (8 atoms): 13 s on 4 vCPUs (AMD EPYC).", "r²SCAN single point, 4 runs (8 atoms): from 16 s (128 k-points, light settings) to 44 s (224 k-points, spin-polarised, light settings) on 4 vCPUs (AMD EPYC), summing to 2.1 min.", "r²SCAN single point, 13 runs (spin-polarised): from 11 s (16 atoms, 64 k-points, light settings) to 3.5 min (32 atoms, 108 k-points) on 16 vCPUs (AMD EPYC), summing to 10 min.", "r²SCAN relaxation (8 atoms, 168 k-points, spin-polarised, 6 steps): 31 s on 16 vCPUs (AMD EPYC).", "r²SCAN single point with band energies (16 atoms, 216 k-points, bands at 111 k-points, spin-polarised): 2.3 min on 16 vCPUs (AMD EPYC).", "Together these used 3.6 vCPU-hours."]}}